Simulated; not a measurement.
{"material": "amorphous SiO₂/largely crystalline HfO₂ with an oxide layer of 75% Nb and 25% Ac", "family": "dipole layers between amorphous silica and largely crystalline hafnia", "design": {"dopant": "Ac", "codopant": "Nb", "share": 75}, "added_cations_1e14_per_cm2": {"Ac": 1.81, "Nb": 5.44}, "method": "Learned potentials made this structure. NEP89 quenched the two films, and PET-MAD relaxed them, and then, with every mass set to 25 u, melted the middle of the stack at 5000 K, held it at 3200 K for 4.5 ps, cooled it to 1400 K in 9 ps and then to 100 K, and relaxed it. r²SCAN at 500 eV (PAW, Γ point, dipole correction) then relaxed it for up to 12 steps, towards 0.12 eV/Å. Atoms tagged 0 stayed where the potentials put them, and those tagged 2 moved as one body. The undoped stacks' and crystalline oxides' values were calculated beforehand in the DFT code, with the same PAW files. A threshold shift is the vacuum step of a blank, which is the same stack with a layer of HfO₂, less this stack's.", "check_against_measurements": "This method missed its check: for six elements, differences between mean shifts were 0.32 V off, where 0.25 was allowed and predicting no change gives 0.44. That supports a large change's direction, and not its size. The other quantities are unchecked. No measured shift was compared for Ac. No measured shift was compared for Nb.", "limits": "There is no silicon channel, gate metal or fixed charge, and the layer was put at the interface by hand. The potentials have no explicit long-range electrostatics. PET-MAD's energies favour large dipoles more than r²SCAN's do, so it probably exaggerates differences between layers. The slab's free faces can set its gap. The melt's height is fixed by an assumed volume for each oxide, which the added thickness mostly repeats.", "note": "This is one small glass. Its step scatters from glass to glass by 0.6 to 1.2 V, depending on the layer, so only the mean of many is a prediction. A state's shares are as the DFT code divides it among the atoms, and another division would give other shares.", "zero_of_the_shifts": "The blank only adds HfO₂ to HfO₂, which should shift nothing, yet its vacuum step lies 0.26 ± 0.05 V from that of the stack with no layer, for an unknown cause. So the zero of these shifts is unsure by about that much, and those from the blank were mostly more negative than the measured ones. This layer's mean shift is negative from the blank and positive from the stack with no layer, so the calculation doesn't show which way it moves a threshold.", "threshold_shift_of_all_cells_V": {"mean": -0.181, "standard_error": 0.074, "cells": 128, "mean_from_the_stack_with_no_layer": 0.084}, "r2SCAN": {"vacuum_step_hafnia_less_silica_eV": -0.732, "slab_gap_eV": 3.147, "highest_filled_state_shares": {"O": 0.94, "Si": 0.0, "Hf": 0.04, "Ac": 0.01, "Nb": 0.01}, "lowest_empty_state_shares": {"O": 0.29, "Si": 0.0, "Hf": 0.06, "Ac": 0.0, "Nb": 0.64}, "threshold_shift_V": -0.236, "largest_force_left_eV_per_angstrom": 0.52, "dopants": {"Ac": {"effective_coordination_number": 5.61, "oxygen_bond_angstrom": 2.516, "share_of_its_oxygens_on_Si": 0.17, "share_of_its_oxygens_on_Hf": 0.58}, "Nb": {"effective_coordination_number": 4.65, "oxygen_bond_angstrom": 1.918, "share_of_its_oxygens_on_Si": 0.27, "share_of_its_oxygens_on_Hf": 0.5}}, "Si_O_Si_bridges": 44, "oxygens_on_one_Si": 8, "O_O_bonds": 0}, "structure_from_the_learned_potentials": {"cell_angstrom": [10.5, 10.5, 30.0], "elements": "O O O Si O O Si O O Si Si Si O O Si Si O Si O Si O Si Si Si O O Si O Si O O O Si Si O O Si O O Si O O Si O O O O O O O O O O Si O Si Si O O Si O O O O O O O O Si O O O O Hf Hf O O O O O O O O Hf Hf O O Hf O O O Hf O O O O Hf Hf O O O O Hf O Hf O O O Hf O Hf Hf O O O O O Hf Hf Hf O O O Hf Hf O O Hf O Hf O O O Hf O Hf O O O O Hf O Hf O O O O Ac Nb Nb O Nb Nb O O O O O O Nb O Ac O O O Nb O O O O", "tags": "01101111001111000100001000001101110101111011110100001100111001111000101021211221222121121211111111222211122221221211122112212211122222112112221111111111111111111111111111", "positions_angstrom": [[9.99, 1.163, 5.39], [6.695, 1.787, 10.735], [2.092, 3.048, 12.527], [6.334, 0.602, 7.18], [10.035, 8.38, 9.37], [6.404, 6.866, 12.363], [7.976, 7.113, 12.785], [0.041, 9.668, 11.469], [8.33, 4.993, 7.882], [7.31, 4.896, 9.146], [0.03, 1.574, 9.249], [3.808, 7.834, 9.501], [7.964, 9.771, 10.777], [0.28, 2.884, 10.203], [10.016, 8.405, 7.77], [2.273, 7.023, 7.0], [2.165, 5.665, 6.102], [5.79, 6.052, 11.096], [5.89, 4.426, 8.466], [10.462, 2.546, 6.179], [2.137, 4.033, 8.171], [7.879, 7.685, 5.956], [1.776, 4.545, 12.079], [8.198, 4.75, 6.265], [9.816, 9.944, 7.269], [5.176, 10.099, 6.628], [4.969, 8.501, 6.85], [7.59, 0.715, 6.161], [5.866, 2.807, 11.797], [6.836, 6.259, 9.866], [8.616, 7.689, 7.394], [0.911, 4.407, 14.661], [10.0, 4.283, 10.443], [9.332, 8.859, 10.766], [2.608, 6.528, 8.525], [8.386, 4.228, 10.243], [9.007, 10.452, 5.944], [0.12, 4.705, 11.921], [2.49, 4.803, 10.617], [7.581, 0.64, 9.962], [2.416, 0.481, 11.622], [3.49, 7.952, 6.405], [2.399, 10.49, 14.81], [8.903, 7.489, 11.511], [8.986, 1.27, 9.566], [5.67, 4.422, 11.274], [8.546, 9.016, 5.193], [5.374, 0.198, 19.497], [6.987, 0.029, 8.544], [0.841, 7.789, 7.049], [8.214, 6.169, 5.422], [1.482, 3.083, 5.818], [4.411, 6.873, 10.638], [3.0, 1.709, 12.454], [6.249, 7.796, 6.112], [5.566, 3.624, 7.067], [1.811, 5.153, 9.241], [3.087, 1.211, 13.996], [1.052, 0.363, 9.518], [2.477, 4.132, 6.586], [10.492, 2.224, 7.762], [8.428, 5.665, 13.341], [8.242, 8.282, 13.887], [2.739, 8.994, 9.692], [2.426, 5.752, 12.897], [5.664, 2.043, 7.38], [4.088, 3.887, 6.439], [4.992, 8.235, 8.438], [1.623, 9.824, 10.812], [6.736, 4.058, 6.018], [0.222, 5.381, 9.413], [9.41, 3.754, 5.835], [3.612, 0.377, 22.794], [9.403, 0.339, 20.74], [2.199, 5.634, 23.278], [2.132, 3.798, 19.312], [2.967, 9.182, 20.936], [8.82, 2.135, 24.758], [8.822, 9.131, 24.759], [2.432, 5.582, 21.157], [1.084, 0.384, 22.993], [6.335, 3.885, 22.994], [0.762, 9.135, 24.805], [6.53, 5.824, 19.384], [10.116, 0.383, 24.385], [7.666, 2.141, 21.118], [1.366, 5.537, 17.35], [2.2, 9.134, 23.279], [10.204, 7.204, 18.743], [8.821, 5.635, 24.76], [0.38, 7.704, 14.001], [8.965, 3.897, 20.642], [7.666, 5.648, 21.124], [10.197, 2.236, 20.669], [7.565, 9.13, 17.503], [7.951, 0.514, 19.249], [3.669, 7.223, 20.632], [0.655, 2.297, 18.694], [8.863, 7.378, 22.801], [3.57, 9.132, 24.752], [8.864, 0.379, 22.802], [0.761, 2.135, 24.806], [8.632, 7.318, 17.409], [2.746, 0.958, 18.834], [1.079, 5.548, 19.37], [6.336, 0.386, 22.993], [3.61, 3.881, 22.795], [1.082, 3.884, 22.99], [4.863, 7.384, 24.38], [10.237, 5.634, 20.943], [7.452, 9.135, 23.286], [2.198, 2.135, 23.278], [7.718, 9.201, 21.143], [6.009, 2.134, 24.807], [9.393, 6.162, 15.952], [7.063, 5.995, 17.458], [0.206, 0.294, 19.169], [4.863, 0.383, 24.379], [10.116, 3.883, 24.384], [8.357, 0.627, 17.092], [2.478, 2.078, 21.226], [1.085, 7.383, 22.992], [6.336, 7.385, 22.995], [3.626, 3.741, 20.623], [4.863, 3.884, 24.379], [6.01, 5.634, 24.807], [5.064, 2.214, 20.943], [6.732, 9.211, 19.38], [5.338, 7.758, 19.601], [7.45, 2.135, 23.285], [3.568, 2.132, 24.749], [3.57, 5.635, 24.75], [0.763, 5.633, 24.805], [10.115, 7.383, 24.384], [7.853, 7.421, 19.354], [9.292, 7.417, 20.786], [3.612, 7.38, 22.794], [0.778, 10.387, 14.424], [10.342, 9.045, 20.975], [8.86, 3.882, 22.802], [7.451, 5.635, 23.287], [6.01, 9.136, 24.806], [3.683, 0.572, 20.655], [4.39, 2.142, 11.778], [7.221, 3.853, 19.351], [9.88, 1.737, 17.276], [2.069, 8.451, 11.913], [1.488, 9.168, 18.129], [2.284, 4.907, 15.941], [3.514, 2.032, 17.269], [1.832, 2.808, 16.913], [2.132, 7.571, 13.534], [9.705, 9.352, 14.668], [3.021, 9.047, 14.397], [9.942, 8.87, 16.454], [4.788, 5.381, 20.26], [6.931, 1.921, 17.493], [3.953, 4.052, 16.255], [10.069, 4.079, 18.928], [6.445, 2.058, 19.5], [2.528, 0.177, 16.409], [6.208, 3.399, 15.529], [4.698, 2.873, 18.648], [8.527, 0.229, 15.101], [6.438, 2.882, 13.271], [9.578, 4.902, 14.657], [4.768, 1.555, 16.083], [2.793, 6.534, 15.277], [8.634, 3.531, 15.257], [2.419, 7.176, 19.14]]}, "structure_after_r2SCAN": {"cell_angstrom": [10.5, 10.5, 30.0], "elements": "O O O Si O O Si O O Si Si Si O O Si Si O Si O Si O Si Si Si O O Si O Si O O O Si Si O O Si O O Si O O Si O O O O O O O O O O Si O Si Si O O Si O O O O O O O O Si O O O O Hf Hf O O O O O O O O Hf Hf O O Hf O O O Hf O O O O Hf Hf O O O O Hf O Hf O O O Hf O Hf Hf O O O O O Hf Hf Hf O O O Hf Hf O O Hf O Hf O O O Hf O Hf O O O O Hf O Hf O O O O Ac Nb Nb O Nb Nb O O O O O O Nb O Ac O O O Nb O O O O", "tags": "01101111001111000100001000001101110101111011110100001100111001111000101021211221222121121211111111222211122221221211122112212211122222112112221111111111111111111111111111", "positions_angstrom": [[9.99, 1.163, 5.39], [6.644, 1.806, 10.619], [2.151, 3.208, 12.659], [6.334, 0.602, 7.18], [10.036, 8.38, 9.366], [6.493, 6.926, 12.388], [8.046, 7.276, 12.866], [0.101, 9.689, 11.447], [8.33, 4.993, 7.882], [7.31, 4.896, 9.146], [0.056, 1.572, 9.252], [3.843, 7.843, 9.546], [8.003, 9.808, 10.781], [0.291, 2.882, 10.201], [10.016, 8.405, 7.77], [2.273, 7.023, 7.0], [2.165, 5.665, 6.102], [5.876, 6.092, 11.135], [5.89, 4.426, 8.466], [10.462, 2.546, 6.179], [2.137, 4.033, 8.171], [7.879, 7.685, 5.956], [1.732, 4.649, 12.102], [8.198, 4.75, 6.265], [9.816, 9.944, 7.269], [5.176, 10.099, 6.628], [4.969, 8.501, 6.85], [7.59, 0.715, 6.161], [5.924, 2.818, 11.769], [6.882, 6.273, 9.868], [8.616, 7.689, 7.394], [0.929, 4.524, 14.898], [9.997, 4.274, 10.435], [9.376, 8.9, 10.77], [2.608, 6.528, 8.525], [8.385, 4.206, 10.225], [9.007, 10.452, 5.944], [0.087, 4.7, 11.903], [2.483, 4.831, 10.636], [7.596, 0.65, 9.944], [2.387, 0.69, 11.613], [3.49, 7.952, 6.405], [2.26, 10.64, 14.982], [8.955, 7.564, 11.562], [9.002, 1.274, 9.544], [5.726, 4.46, 11.309], [8.546, 9.016, 5.193], [5.404, 0.305, 19.767], [6.987, 0.029, 8.544], [0.841, 7.789, 7.049], [8.214, 6.169, 5.422], [1.482, 3.083, 5.818], [4.481, 6.89, 10.664], [2.995, 1.823, 12.552], [6.249, 7.796, 6.112], [5.566, 3.624, 7.067], [1.812, 5.152, 9.248], [3.046, 1.257, 14.083], [1.098, 0.379, 9.515], [2.477, 4.132, 6.586], [10.492, 2.224, 7.762], [8.566, 5.9, 13.508], [8.243, 8.514, 13.918], [2.756, 8.967, 9.807], [2.212, 5.96, 12.853], [5.664, 2.043, 7.38], [4.088, 3.887, 6.439], [4.992, 8.235, 8.438], [1.683, 9.909, 10.901], [6.736, 4.058, 6.018], [0.221, 5.371, 9.396], [9.41, 3.754, 5.835], [3.802, 0.564, 23.035], [9.44, 0.59, 20.941], [2.389, 5.82, 23.52], [2.167, 3.964, 19.527], [3.062, 9.349, 21.23], [9.01, 2.322, 24.999], [9.012, 9.318, 25.0], [2.566, 5.75, 21.394], [1.274, 0.571, 23.234], [6.525, 4.072, 23.235], [0.952, 9.321, 25.046], [6.64, 6.012, 19.665], [10.306, 0.57, 24.627], [7.852, 2.328, 21.39], [1.631, 5.723, 17.523], [2.39, 9.32, 23.52], [10.334, 7.367, 18.958], [9.011, 5.822, 25.002], [0.373, 7.848, 14.194], [9.089, 4.103, 20.894], [7.82, 5.806, 21.384], [10.336, 2.381, 20.762], [7.686, 9.314, 17.816], [7.903, 0.73, 19.583], [3.782, 7.392, 20.878], [0.585, 2.595, 18.722], [9.053, 7.565, 23.042], [3.76, 9.318, 24.993], [9.054, 0.566, 23.044], [0.951, 2.321, 25.048], [8.708, 7.495, 17.68], [2.685, 1.052, 19.086], [1.218, 5.754, 19.57], [6.526, 0.573, 23.234], [3.8, 4.068, 23.036], [1.272, 4.07, 23.232], [5.053, 7.57, 24.621], [10.396, 5.864, 21.185], [7.642, 9.322, 23.527], [2.388, 2.322, 23.519], [7.898, 9.392, 21.395], [6.199, 2.321, 25.048], [9.424, 6.287, 16.24], [7.121, 6.24, 17.774], [-0.212, 0.539, 18.891], [5.053, 0.57, 24.62], [10.306, 4.07, 24.626], [8.615, 0.863, 17.518], [2.601, 2.264, 21.476], [1.275, 7.57, 23.234], [6.527, 7.572, 23.236], [3.69, 3.907, 20.821], [5.053, 4.07, 24.621], [6.2, 5.82, 25.049], [5.177, 2.405, 21.17], [6.83, 9.384, 19.643], [5.487, 7.909, 19.95], [7.64, 2.322, 23.526], [3.758, 2.319, 24.99], [3.76, 5.822, 24.991], [0.953, 5.819, 25.046], [10.306, 7.57, 24.626], [7.997, 7.603, 19.655], [9.474, 7.651, 21.01], [3.802, 7.566, 23.035], [0.668, 10.572, 14.47], [10.515, 9.352, 20.947], [9.051, 4.069, 23.044], [7.641, 5.821, 23.528], [6.2, 9.323, 25.048], [3.752, 0.732, 20.874], [4.424, 2.223, 11.932], [7.305, 4.011, 19.627], [9.68, 2.466, 17.362], [2.202, 8.708, 12.143], [1.486, 9.34, 18.416], [2.396, 4.944, 16.088], [3.514, 2.108, 17.497], [1.844, 2.977, 17.108], [2.1, 7.713, 13.712], [9.63, 9.541, 14.884], [2.875, 9.145, 14.782], [10.01, 8.954, 16.603], [4.861, 5.527, 20.415], [6.962, 2.004, 17.776], [4.023, 3.909, 16.319], [10.126, 4.379, 19.164], [6.505, 2.247, 19.719], [2.26, 0.443, 16.572], [6.236, 2.992, 15.467], [4.678, 2.942, 18.88], [8.53, 0.403, 15.492], [6.69, 2.778, 13.158], [9.606, 5.1, 14.883], [4.728, 1.318, 16.444], [2.962, 6.452, 15.198], [8.543, 3.763, 15.308], [2.549, 7.366, 19.381]]}, "run_times": ["melt and quench of 2 cells with the learned potential PET-MAD, 64 runs (170 atoms): 3,037 to 6,193 s each on 4 vCPUs (AMD EPYC, Intel Xeon).", "r²SCAN relaxation, 128 runs (170 atoms): 350 to 2,711 s each on 16 vCPUs (AMD EPYC, Intel Xeon).", "HSE06 single point, 4 runs (170 atoms): 1,071 to 3,193 s each on 16 vCPUs (AMD EPYC, Intel Xeon)."]}